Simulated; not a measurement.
{"formula": "BaAu2SnGe", "space_group": "P4/nmm", "property": "band gap", "method": {"name": "HSE06, without phonons or spin–orbit coupling", "program": "dft", "known_error": "In our tests HSE06 closed several narrow gaps, of up to 0.3 eV, and an optical one of 0.75 eV. A zero can also be false where the real crystal has a lower symmetry."}, "values": {"band_gap_eV": 0.0, "band_gap_with_spin_orbit_eV": null}, "structure": {"origin_choice": 2, "cell": {"a": 4.764, "c": 10.833}, "sites": [["Ba", "2c", 0.25, 0.25, 0.2575], ["Au", "2a", 0.75, 0.25, 0], ["Au", "2c", 0.25, 0.25, 0.6088], ["Sn", "2c", 0.25, 0.25, 0.8673], ["Ge", "2b", 0.75, 0.25, 0.5]], "relaxed_in": "r²SCAN", "starting_structure": "a calculated one from the Open Quantum Materials Database"}, "ground_state": {"method": "r²SCAN", "program": "dft", "energy_above_hull_meV_per_atom": 7, "band_gap_eV": 0.0, "band_gap_with_spin_orbit_eV": 0.0, "magnetic_order": "none"}, "notes_on_the_results": {"notes": ["HSE06 with spin–orbit coupling wasn't run, since so plain a metal would have no gap with it either."]}, "run_times": {"this_property": ["HSE06 single point with band energies (10 atoms, 64 k-points, bands at 7 k-points): 34 s on 16 vCPUs (AMD EPYC)."]}}